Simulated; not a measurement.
{"formula": "Hf3NbC2As2", "space_group": "P3m1", "property": "plasma frequency and Fermi velocity", "method": {"name": "r²SCAN", "program": "Our DFT code and BoltzTraP2 26.3.1", "known_error": "In our tests on 28 metals, its plasma frequencies missed the measured ones by 13% in the median and were mostly too high, most of all in the magnets Fe and FeSn, at 1.7 and 2.6 times the measured."}, "notes": ["BoltzTraP2 interpolated the bands from 181 irreducible k-points. The sums over the Fermi surface are at 300 K, without spin–orbit coupling. The plasma frequency is Drude's, unscreened. All electrons are taken to have one mean free path λ, which isn't calculated. Correlations that make electrons heavier are left out."], "structure": {"cell": {"a": 3.404, "c": 12.272}, "sites": [["Hf", "1a", 0, 0, 0], ["Hf", "1a", 0, 0, 0.3047], ["Hf", "1b", "1/3", "2/3", 0.5065], ["Nb", "1b", "1/3", "2/3", 0.8075], ["C", "1c", "2/3", "1/3", 0.4055], ["C", "1c", "2/3", "1/3", 0.9027], ["As", "1a", 0, 0, 0.6617], ["As", "1b", "1/3", "2/3", 0.1528]], "relaxed_in": "r²SCAN", "starting_structure": "a calculated one from the Open Quantum Materials Database"}, "values": {"plasma_frequency_eV": 3.37, "rms_fermi_velocity_1e5_m_per_s": 3.93, "resistivity_times_mean_free_path_1e-16_ohm_m2": 18.0, "lowest_plasma_frequency_eV": 2.76, "highest_plasma_frequency_eV": 3.64, "resistivity_times_mean_free_path_along_best_axis_1e-16_ohm_m2": 15.6, "resistivity_times_mean_free_path_along_worst_axis_1e-16_ohm_m2": 26.2}, "ground_state": {"method": "r²SCAN", "program": "our DFT code", "energy_above_hull_meV_per_atom": 17, "magnetic_order": "none"}, "repeats": [{"of": "a sum over the Fermi surface", "report": ["Fermi surface at 300 K, on the structure that our DFT code relaxed, by BoltzTraP2 on VASP's bands in r²SCAN without spin–orbit coupling.", "The plasma frequency is 3.65 eV in the ab plane and 2.75 along c, with a root mean square of 3.37. The root-mean-square velocity is 3.93 × 10⁵ m/s. On its own k-mesh and at 300 K, this sum has 0.43 states per eV and atom at the Fermi level.", "With one mean free path for all electrons, the resistivity times that path is 15.6 × 10⁻¹⁶ Ω m² in the ab plane and 26.3 along c, with a harmonic mean of 18.0.", "Each run chooses its own uniform k-mesh, which here has 1,764 points, so part of any difference from another run may be the mesh's."], "run_times": {"this_calculation": ["BoltzTraP2, band interpolation and Boltzmann transport, 2 runs (8 atoms): 4 s (6 bands, 88 irreducible k-points) and 4 s (7 bands, 181 irreducible k-points) on 4 vCPUs (Intel Xeon)."]}}], "notes_on_the_results": {"notes": ["The plasma frequency is 3.64 eV in the ab plane and 2.76 along c, with a root mean square of 3.37. On their own k-mesh, these sums have 0.43 states per eV and atom at the Fermi level.", "The resistivity times λ is 15.6 × 10⁻¹⁶ Ω m² in the ab plane and 26.2 along c, with a harmonic mean of 18.0."]}, "run_times": {"this_property": ["Our DFT code, r²SCAN single point with band energies (8 atoms, 450 k-points, bands at 88 k-points): 26 s on 4 vCPUs (AMD EPYC).", "Our DFT code, r²SCAN single point with band energies, 2 runs (8 atoms, 450 k-points): 11 s (bands at 181 k-points) and 21 s (bands at 320 k-points) on 16 vCPUs (AMD EPYC).", "BoltzTraP2, band interpolation and Boltzmann transport, 2 runs (8 atoms, 7 bands): 5 s (88 irreducible k-points) and 6 s (181 irreducible k-points) on 4 vCPUs.", "Together these used 11 vCPU-minutes."]}}